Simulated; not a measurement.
{"formula": "MnNiRhSn", "space_group": "F-43m", "property": "Mössbauer parameters", "of": {"nucleus": "119Sn"}, "method": {"name": "r²SCAN", "program": "dft", "known_error": "In our tests its isomer shifts missed 27 measured ones by 0.12 mm/s on average, and its splittings were typically a quarter off, and too large for tin(II)."}, "notes": ["The parameters are for atoms at rest. Velocities are for the γ ray of 23.87 keV.", "The hyperfine field rests on the calculated magnetic order, leaves out its orbital and dipolar parts, and isn't given as a value. At Sb in Pd₂MnSb it was 15% too large (Phys. Rev. C 13, OSTI 7362589).", "The isomer shift is against CaSnO₃ or SnO₂, from the density at the nucleus by a straight line that is fitted to the measured shifts of 27 sites. How well it ranks similar crystals hasn't been tested.", "The values leave out spin–orbit coupling.", "The remaining notes are on the crystal's structure and ground state.", "r²SCAN can give a metal moments that are too large, or that the real one lacks, and can choose the wrong order."], "structure": {"cell": {"a": 6.165}, "sites": [["Mn", "4a", 0, 0, 0], ["Ni", "4c", 0.25, 0.25, 0.25], ["Rh", "4d", 0.75, 0.75, 0.75], ["Sn", "4b", 0.5, 0.5, 0.5]], "relaxed_in": "r²SCAN", "starting_structure": "a calculated one from the Materials Project"}, "values": {"sites": {"Sn": {"isomer_shift_mm_per_s": 1.25, "quadrupole_splitting_mm_per_s": 0, "contact_hyperfine_field_T": null}}}, "ground_state": {"method": "r²SCAN", "program": "dft", "energy_above_hull_meV_per_atom": 52, "magnetic_order": "ferromagnetic"}, "notes_on_the_results": {"notes": ["At Sn the calculation gives a contact hyperfine field of +26.1 T, counted as positive along the crystal's net spin moment.", "By Löwdin's projections, Sn's valence shell holds 1.38 s and 3.19 p electrons. These counts move charge from anions to cations, so they compare only between sites with like neighbours, and to about 0.03 electron. In a few test crystals an s electron was worth about +3.6 mm/s of shift, and a p electron −0.4."]}, "run_times": {"this_property": ["r²SCAN single point with electric field gradients (4 atoms, 26×26×26 k-mesh, spin-polarised): 58 s on 16 vCPUs (AMD EPYC).", "r²SCAN single point with electric field gradients (4 atoms, 19×19×19 k-mesh, spin-polarised): 90 s on 4 vCPUs (AMD EPYC).", "r²SCAN single point (4 atoms, 15×15×15 k-mesh, spin-polarised): 49 s on 4 vCPUs (AMD EPYC).", "Together these used 25 vCPU-minutes."]}}